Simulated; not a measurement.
{"formula": "TaNbVO6", "space_group": "P-31c", "property": "band gap", "method": {"name": "HSE06, without phonons or spin–orbit coupling, but for the values that name the coupling", "program": "dft", "known_error": "In our tests on seven magnetic oxides of Ti or V, HSE06's gap was 0.9 to 2.2 eV wider than the measured one."}, "notes": ["Whether the gap is direct is judged in the zone of the magnetic cell, which is twice as large as the crystal's primitive cell and folds its bands.", "HSE06 can hold up moments and open a false gap in a compound that is really a metal, as many with one d electron or a mixed valence are.", "That is with the moments along c, and is only an estimate, since a magnet's band edges may be other states in the two methods.", "The remaining notes are on the crystal's structure and ground state.", "r²SCAN+U can choose the wrong magnetic order, or give one to a crystal that really has none."], "structure": {"cell": {"a": 5.063, "c": 9.055}, "sites": [["Ta", "2c", "1/3", "2/3", 0.25], ["Nb", "2b", 0, 0, 0], ["V", "2d", "2/3", "1/3", 0.25], ["O", "12i", 0.0162, 0.3318, 0.1265]], "relaxed_in": "r²SCAN+U (U = 1 eV on V)", "starting_structure": "a calculated one from the Alexandria database"}, "values": {"band_gap_eV": 1.5, "gap_type": "indirect", "least_direct_gap_eV": 1.55, "band_gap_with_spin_orbit_eV": 1.47, "sizes_of_the_largest_moments_within_atomic_spheres_μB": {"V": 2.05}}, "ground_state": {"method": "r²SCAN+U", "program": "dft", "energy_above_hull_meV_per_atom": 39, "band_gap_eV": 0.84, "band_gap_with_spin_orbit_eV": 0.81, "magnetic_order": "antiferromagnetic"}, "notes_on_the_results": {"notes": ["The gap with spin–orbit coupling is HSE06's, less the 0.03 eV that the coupling takes from the gap in r²SCAN+U on this structure."]}, "run_times": {"this_property": ["HSE06 single point with band energies (36 atoms, 16 k-points, bands at 7 k-points, spin-polarised): 1.8 min on 16 vCPUs (AMD EPYC)."]}}